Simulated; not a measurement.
{"material": "amorphous Si₇₃Al₂₇ oxide", "family": "silicate glasses and oxynitrides", "design": {"base": "Si", "second": "Al", "second_percent": 27, "third": null, "third_percent": 0, "fourth": null, "fourth_percent": 0, "nitrogen": 0}, "nominal_atomic_percent": {"Al": 9.42, "O": 65.1, "Si": 25.48}, "method": "One cell of this glass, which learned potentials quenched from the melt and DFT then relaxed. One cell's values scatter about the glass's. Springs kept the hot anions from pairing. So fast a quench leaves more disorder than a real glass has, and the composition may really crystallise or unmix. VASP then calculated the cells in r²SCAN+rVV10 at one k-point, without spin. A cell counts as relaxed if no force is over 0.15 eV/Å. A learned potential proposes how the ions follow a strain or a field, and directions in which it slides are pinned. That can leave one cell's modulus a fifth too high. The moduli are Voigt's averages, an upper bound. Neighbours are counted within 1.32 times the cation's usual distance to its three nearest anions, and their means are over the cations. The mean bond length averages each kind of bond's median. The formation energy is from the elements' crystals and molecules, whose runs had their own cutoff and k-meshes, with no correction. The electrons' responses are plain r²SCAN's. The spectrum is of independent electrons on a finer mesh, with the empty bands raised by HSE06's shift. Tauc's line is fitted where α is 30,000 to 200,000 per cm, and no gap is given where it ends well below the cells' lowest transitions. The index is at 633 nm, from ε∞ in a finite field, with that spectrum's dispersion.", "check_against_measurements": {"summary": "Against measurements on dense films and bulk glasses of oxides and oxynitrides, this method's mean error, and its root-mean-square error in a change, were: density 1% low and 5% (45 cases); Young's modulus 18% low and 21% (29 cases); index 1% high and 3% (34 cases); dielectric constant κ 3% low and 37% (76 cases); Tauc gap 13% low and 23% (31 cases, and 1 with no value). Over amorphous materials of all sorts, they were 1% high and 2% for 50 bond lengths, and 1% high and 13% for 53 coordination numbers. No formation energy or thermal conductivity was compared.", "properties": {"density": {"bar": "met", "least_change_taken_as_resolved": "12%"}, "Young's modulus": {"bar": "missed, with an error in a change of 21% (23% among films), against a bar of 11% and 64% for predicting no change", "least_change_taken_as_resolved": "26%"}, "refractive index": {"bar": "missed, with an error in a change of 4.1% among films, against a bar of 3.5% and 19% for predicting no change", "least_change_taken_as_resolved": "7%"}, "dielectric constant κ": {"bar": "missed, with an error in a change of 37% (45% among films), against a bar of 15% and 90% for predicting no change", "least_change_taken_as_resolved": "45%"}, "Tauc gap": {"bar": "missed, with an error in a change of 23%, against a bar of 9% and 39% for predicting no change", "least_change_taken_as_resolved": "26%"}, "mean bond length": {"bar": "missed, with an error in a change of 2.7% among films, against a bar of 2% and 22% for predicting no change", "least_change_taken_as_resolved": "4%"}, "mean coordination number": {"bar": "missed, with an error in a change of 13% (15% among films), against a bar of 10% and 69% for predicting no change", "least_change_taken_as_resolved": "17%"}}}, "atoms_in_the_cell": {"Al": 10, "O": 67, "Si": 26}, "density_g_per_cm3": 2.472, "youngs_modulus_gpa": 88.225, "mean_coordination": 4.111, "mean_bond_length_angstrom": 1.676, "formation_energy_ev_per_atom": -2.985, "static_dielectric_constant": 4.773, "refractive_index": 1.52, "tauc_gap_ev": 6.725, "bulk_modulus_gpa": 57.784, "shear_modulus_gpa": 35.417, "electronic_dielectric_constant": 2.286, "hse06_gap_between_levels_at_gamma_ev": 6.398, "failures": [], "structure_from_the_learned_potential": {"cubic_cell_side_angstrom": 11.195, "positions_angstrom": {"Al": [[0.599, 5.694, 8.379], [3.997, 8.384, 10.987], [3.291, 4.871, 7.472], [5.717, 10.495, 10.182], [10.292, 3.264, 8.557], [10.652, 8.977, 8.451], [4.602, 8.149, 5.193], [0.745, 7.3, 10.764], [2.447, 7.855, 8.761], [4.744, 4.193, 9.496]], "O": [[6.166, 9.786, 2.538], [8.951, 0.839, 9.896], [10.678, 8.068, 0.359], [8.76, 7.045, 6.0], [1.48, 4.118, 3.887], [0.872, 3.869, 8.4], [5.252, 5.364, 1.976], [4.972, 7.568, 6.723], [4.383, 10.899, 7.7], [2.37, 1.017, 8.835], [10.318, 9.94, 2.202], [5.407, 0.936, 3.394], [3.15, 6.068, 3.353], [10.539, 9.09, 6.599], [0.899, 9.859, 4.315], [6.817, 7.323, 8.555], [6.032, 3.41, 4.484], [6.703, 9.95, 8.924], [3.349, 3.406, 8.533], [3.981, 7.629, 1.36], [2.897, 11.11, 5.538], [8.524, 0.405, 1.257], [5.204, 7.447, 3.775], [11.023, 10.538, 9.002], [3.921, 10.315, 10.116], [2.914, 8.491, 5.128], [6.362, 3.773, 9.766], [4.266, 7.708, 9.241], [2.274, 8.082, 10.572], [9.056, 8.532, 8.869], [6.403, 0.689, 10.886], [6.786, 7.278, 1.744], [5.119, 1.411, 5.904], [10.733, 0.442, 5.608], [10.507, 2.915, 4.599], [7.741, 9.224, 6.75], [8.28, 2.755, 3.447], [9.537, 7.224, 2.52], [8.3, 4.522, 5.549], [10.385, 5.381, 7.263], [1.054, 5.566, 10.443], [11.01, 0.306, 0.252], [1.39, 2.37, 5.9], [2.004, 3.023, 10.656], [3.721, 5.049, 10.596], [9.384, 9.457, 4.62], [7.575, 5.202, 0.411], [0.409, 7.515, 8.923], [10.426, 5.8, 4.604], [0.076, 1.942, 9.395], [5.73, 9.074, 0.1], [2.218, 4.504, 1.455], [9.067, 4.054, 9.53], [5.21, 10.054, 5.095], [8.282, 9.039, 0.959], [7.544, 5.209, 3.149], [10.102, 4.366, 2.434], [10.484, 1.552, 2.46], [3.12, 4.405, 5.881], [10.06, 2.443, 7.076], [0.686, 6.267, 2.501], [3.489, 10.212, 3.185], [8.007, 2.704, 0.303], [2.254, 6.238, 7.915], [3.504, 2.524, 4.161], [2.243, 9.501, 8.199], [4.898, 5.406, 8.12]], "Si": [[7.909, 1.139, 11.146], [1.904, 5.244, 2.824], [8.976, 8.61, 5.957], [7.525, 3.977, 4.203], [6.743, 8.81, 1.362], [10.381, 5.902, 2.993], [7.776, 3.975, 10.522], [9.87, 2.892, 3.138], [9.724, 8.544, 1.541], [7.575, 8.776, 8.348], [4.432, 6.679, 2.572], [10.785, 10.112, 5.202], [5.082, 10.548, 3.427], [6.83, 5.677, 1.765], [9.496, 5.592, 5.909], [10.095, 0.238, 1.581], [2.357, 3.334, 4.991], [10.972, 2.041, 5.846], [10.562, 0.549, 9.912], [2.507, 9.89, 4.504], [2.268, 4.564, 11.072], [3.1, 10.758, 8.733], [4.406, 11.188, 6.139], [5.298, 7.014, 8.162], [5.04, 2.143, 4.443], [1.825, 2.572, 9.113]]}}, "structure_relaxed_by_dft": {"cubic_cell_side_angstrom": 11.165, "positions_angstrom": {"Al": [[0.601, 5.68, 8.355], [3.975, 8.362, 10.971], [3.29, 4.85, 7.45], [5.682, 10.475, 10.164], [10.271, 3.273, 8.521], [10.643, 8.958, 8.409], [4.598, 8.122, 5.183], [0.733, 7.278, 10.727], [2.449, 7.824, 8.736], [4.74, 4.176, 9.474]], "O": [[6.17, 9.76, 2.545], [8.918, 0.842, 9.867], [10.64, 8.05, 0.342], [8.722, 7.022, 6.002], [1.457, 4.111, 3.886], [0.886, 3.864, 8.365], [5.254, 5.332, 1.97], [4.96, 7.557, 6.72], [4.374, 10.859, 7.686], [2.357, 1.01, 8.801], [10.294, 9.914, 2.202], [5.404, 0.94, 3.379], [3.163, 6.031, 3.37], [10.507, 9.061, 6.565], [0.89, 9.817, 4.283], [6.813, 7.289, 8.551], [6.002, 3.414, 4.464], [6.683, 9.916, 8.925], [3.353, 3.385, 8.513], [3.963, 7.588, 1.363], [2.879, 11.067, 5.527], [8.502, 0.406, 1.26], [5.213, 7.412, 3.776], [10.995, 10.526, 8.948], [3.889, 10.28, 10.098], [2.909, 8.453, 5.107], [6.36, 3.765, 9.751], [4.259, 7.683, 9.232], [2.261, 8.056, 10.542], [9.048, 8.514, 8.829], [6.373, 0.701, 10.864], [6.767, 7.264, 1.74], [5.093, 1.414, 5.888], [10.685, 0.434, 5.565], [10.464, 2.916, 4.589], [7.693, 9.202, 6.732], [8.252, 2.751, 3.423], [9.502, 7.216, 2.513], [8.266, 4.497, 5.55], [10.358, 5.352, 7.253], [1.045, 5.548, 10.404], [10.985, 0.293, 0.239], [1.381, 2.349, 5.884], [2.004, 3.01, 10.635], [3.714, 5.04, 10.567], [9.33, 9.426, 4.593], [7.589, 5.207, 0.413], [0.413, 7.492, 8.887], [10.388, 5.788, 4.6], [0.077, 1.953, 9.371], [5.694, 9.06, 0.112], [2.201, 4.511, 1.458], [9.066, 4.062, 9.509], [5.194, 10.023, 5.085], [8.26, 9.022, 0.932], [7.542, 5.214, 3.154], [10.085, 4.368, 2.417], [10.474, 1.56, 2.442], [3.127, 4.374, 5.862], [10.026, 2.423, 7.063], [0.694, 6.284, 2.521], [3.485, 10.183, 3.167], [8.004, 2.708, 0.317], [2.258, 6.218, 7.888], [3.479, 2.504, 4.129], [2.229, 9.461, 8.16], [4.889, 5.386, 8.106]], "Si": [[7.884, 1.143, 11.124], [1.899, 5.24, 2.834], [8.929, 8.588, 5.938], [7.499, 3.97, 4.195], [6.725, 8.793, 1.357], [10.353, 5.901, 2.99], [7.777, 3.977, 10.5], [9.845, 2.893, 3.119], [9.694, 8.527, 1.531], [7.556, 8.75, 8.334], [4.434, 6.645, 2.574], [10.742, 10.074, 5.161], [5.076, 10.524, 3.418], [6.831, 5.666, 1.764], [9.458, 5.57, 5.905], [10.077, 0.241, 1.576], [2.344, 3.315, 4.972], [10.932, 2.027, 5.825], [10.531, 0.556, 9.873], [2.497, 9.851, 4.479], [2.261, 4.553, 11.046], [3.079, 10.721, 8.707], [4.39, 11.156, 6.125], [5.291, 6.991, 8.153], [5.019, 2.142, 4.423], [1.821, 2.563, 9.087]]}}, "run_times": ["melt and quench on the learned potential PET-MAD-S 1.6 (with VASP's single points, to correct its pressure) (103 atoms): 8,175 s on 4 vCPUs (AMD EPYC).", "r²SCAN+rVV10 relaxation in VASP, 6 runs (98 to 103 atoms): 189 to 443 s each on 16 vCPUs (AMD EPYC, Intel Xeon).", "r²SCAN response to a field in VASP, 4 runs (98 to 103 atoms): 607 to 1,367 s each on 16 vCPUs (AMD EPYC, Intel Xeon).", "r²SCAN+rVV10 force constants in VASP, 4 runs (98 to 103 atoms): 367 to 532 s each on 16 vCPUs (AMD EPYC, Intel Xeon).", "r²SCAN+rVV10 elastic constants in VASP, 6 runs (98 to 103 atoms): 627 to 1,026 s each on 16 vCPUs (AMD EPYC, Intel Xeon).", "HSE06 levels in VASP, 4 runs (98 to 103 atoms): 103 to 139 s each on 16 vCPUs (AMD EPYC, Intel Xeon).", "r²SCAN optical spectrum in VASP, 4 runs (98 to 103 atoms): 355 to 432 s each on 16 vCPUs (Intel Xeon).", "melt and quench on the learned potential PET-MAD-S 1.6, 5 runs (98 to 103 atoms): 3,078 to 7,150 s each on 4 vCPUs (AMD EPYC, Intel Xeon).", "r²SCAN response to a field in VASP (again, by damped steps, as the Born charges had missed their sum rule), 3 runs (98 to 103 atoms): 985 to 2,773 s each on 16 vCPUs (AMD EPYC, Intel Xeon)."]}